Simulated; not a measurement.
{"fragment": "Sc(cyclo[CCHCHCHCH])", "formula": "ScC5H4", "covered_by": "Al*, 16 in the cell, or 13.8 a nm²", "face": "Al₃Sc(111)", "about": "Part of a network of reactions for the thermal atomic layer deposition of Al3Sc on itself. The slab was cut from the crystal at rev-vdW-DF2's lattice (a = 4.094 Å), and is 7.3 Å thick, with its lowest 50% of atoms held and Al and Sc outermost. In rev-vdW-DF2 it had the lowest surface energy of 9 endings of 5 low-index faces that aren't polar, each in its smallest cell, at chemical potentials midway between those of the film's equilibria with its two neighbouring solids. In rev-vdW-DF2's tests of this slab with Cl, CO and an adatom, a finer k-mesh than the energies' moved an energy of adsorption by up to 0.03 eV (2.3%), a wider cell (where the site was the same) by 0.04 eV (2.8%), and more held layers by 0.11 eV (7.6%), where the percentages are of those energies' mean size.", "method": "Plane-wave PAW DFT in our DFT code. rev-vdW-DF2 made the structures and vibrations, from starts that learned potentials proposed, and r²SCAN+rVV10, optB88-vdW and RPBE are single points on those structures. optB88-vdW is close kin to rev-vdW-DF2, so their agreement shows little. RPBE has no dispersion, so it binds large fragments too weakly, to the slab and to each other. A star marks what is adsorbed. Energies are electronic, with no zero-point energy unless they say so. PET-MAD ran with D3 dispersion. The slab is Al48Sc16, with its lowest 32 atoms held, in a cell of 1.16 nm² by 27.5 Å, with a dipole correction. Its k-mesh is 2×2 shifted for structures and 3×3 shifted for energies, which are extrapolated from a Gaussian smearing of 0.2 eV. Each energy had a search for lower electronic states. rev-vdW-DF2's also tested for a magnet, and the other methods have spin only where it found one. In a bond or a structure the slab's atoms are marked (s) and the layer's (l), and z is from the slab's highest atom under the layer alone. Atoms count as bonded within 1.22 times the sum of their covalent radii plus 0.1 Å, and hollows of different stacking aren't told apart. Wavenumbers are with the slab held still, so by the reduced mass the stretch of a bond to one of its atoms is too low, by up to about half where that atom is much the lighter. The layer is held still too, so the stretch of a heavy atom's bond to one of its light atoms can be several times too low. The layer serves as the surface. Its atoms stay near their places in the lowest arrangement found in which all touch the slab, and none of the slab's moves by over about 1.8 Å. Each energy is taken against that layer alone. Whatever the equation names is added to the whole layer. Whether such a layer would form, or last at a process's temperature, isn't tested here.", "the_layer_alone_in_rev-vdW-DF2": {"copies_by_their_bonds": {"Al to 2 Al and 1 Sc": 12, "Al to 3 Al": 4}, "contacts_of_bonding_length_between_copies": {"Al–Al": 48}}, "known_errors": ["Against 9 binding energies of H, O and small molecules on Ru, Rh and Ir, derived from measurements, the mean absolute error was 0.33 eV (29% of the mean size) in rev-vdW-DF2, 0.49 (43%) in r²SCAN+rVV10, 0.33 (29%) in optB88-vdW and 0.29 (25%) in RPBE. In rev-vdW-DF2, all of them were too strong. RPBE's error is mostly that of NH₃ and two alkanes, which it binds too weakly or not at all. In rev-vdW-DF2, 7 differences between them of over 0.2 eV (0.61 on average) were 25% off, and 100% had the right sign. So rev-vdW-DF2 missed our pass mark (0.2 eV and 25%, with differences under 50% off and 85% right in sign). Trends between faces are barely tested. No measured case had a halogen, a precursor or a large ligand, or was on Mo or a compound.", "In all 26 whole reactions that were checked against tabulated enthalpies (of metal halides, carbonyls and RuO₄), all four methods put the way from the gaseous precursor to the film too far uphill, by a mean 1.6 to 1.9 eV a molecule (47% to 57% of the mean size). Their spread doesn't show this error, and how it's shared among the steps is unknown.", "That check is of clean faces. Among spectators only two values were checked, water's binding among O on Ru and CO's barrier to burning among O on Rh (with 0.44 of a layer, against the measured 0.5), and the mean absolute error was 0.18 eV (20% of the mean size) in rev-vdW-DF2, 0.33 (37%) in r²SCAN+rVV10, 0.18 (21%) in optB88-vdW and 0.27 (30%) in RPBE. These are too few for a pass.", "A lower arrangement may exist. A fragment that is no step's reactant has seldom had such a start.", "Of 161 random states and tops on covered faces, a search twice as long from another seed found one lower by over 0.1 eV for 29 (18%), by 1.12 eV at most, and only a higher one for 25. It found one for 1 of the 2 that had none.", "In 14 random cases with no spin in the narrower cells, VASP's r²SCAN+rVV10 gave the saddles' heights over their two ends within 0.008 eV of this program's on average (1.0% of their mean size), and 0.04 eV at worst."], "search": "The learned potential PET-MAD relaxed 112 starts, and then 96 changes to the lowest. Another learned potential relaxed the lowest again, with more starts. DFT relaxed 3 of the proposed structures.", "reaction": "Sc(solid) + 5 CH4(g) → Sc(cyclo[CCHCHCHCH])* + 8 H2(g)", "its_energy_eV": {"covered": {"rev-vdW-DF2": 4.23, "r²SCAN+rVV10": 4.97, "optB88-vdW": 4.07, "RPBE": 5.36, "range": "1.29 eV, 28% of their mean size (0.90 eV without RPBE)", "signs": "agree"}, "clean": {"rev-vdW-DF2": 4.12, "r²SCAN+rVV10": 4.71, "optB88-vdW": 4.1, "RPBE": 5.5}}, "rise_from_the_clean_face_eV": {"rev-vdW-DF2": 0.11, "r²SCAN+rVV10": 0.27, "optB88-vdW": -0.02, "RPBE": -0.14, "range": "0.41 eV, 304% of their mean size (0.29 eV without RPBE)", "signs": "differ, but only by RPBE's"}, "in_rev-vdW-DF2": {"bonded": "Sc to 4 Al; C to 1 Al", "bonded_on_the_clean_face": "Sc to 3 Al and 1 Sc; C to 1 Al and 1 Sc; C to 1 Sc; H to 1 Sc", "bonds_to_the_slab_Å": {"Sc1–Al(l)": [2.82, 2.82, 2.93, 3.35], "C2–Al(l)": [1.99]}, "own_bonds_Å": {"Sc1–C2": 2.42, "Sc1–C3": 2.42, "C2–C3": 1.44, "Sc1–C5": 2.45, "C3–C5": 1.42, "Sc1–C7": 2.45, "C5–C7": 1.43, "Sc1–C9": 2.42, "C2–C9": 1.44, "C7–C9": 1.42}, "bader_charge_e": 0.07, "bader_charges_e": {"Sc1": 1.41, "C2": -0.76, "C3": -0.17, "C5": -0.18, "C7": -0.18, "C9": -0.17}, "work_function_eV": {"the_layer_alone": 4.29, "with_it": 3.9}, "structure_Å": "Sc1 0.00 0.00 4.58; C2 0.01 -2.34 5.20; C3 1.14 -1.73 5.83; H4 2.18 -1.94 5.58; C5 0.71 -0.77 6.79; H6 1.35 -0.16 7.43; C7 -0.72 -0.78 6.78; H8 -1.36 -0.17 7.42; C9 -1.14 -1.74 5.83; H10 -2.18 -1.95 5.57; Al(l) -0.03 1.97 2.41; Al(l) 0.01 -3.13 3.37; Al(l) 1.48 -0.69 2.28; Al(l) -1.50 -0.67 2.28"}, "doubts": ["Some of these results are doubtful; see the notes after them."], "notes_on_the_results": {"doubts": ["Sc(cyclo[CCHCHCHCH])* moves an atom of the slab or the layer by 0.88 Å, so it doesn't simply lie on the face as that was cut."]}, "run_times": ["a search for a fragment's layers with the learned potential PET-MAD (84 atoms): 1,716 s on 16 vCPUs (AMD EPYC).", "anneals by molecular dynamics, and relaxations with a learned potential, and not DFT (80 atoms): 52 s on one shared H100.", "relaxations with a learned potential, and not DFT, 2 runs (80 to 90 atoms): 1 to 34 s each on one shared H100.", "rev-vdW-DF2 relaxation of a slab in our DFT code, 7 runs (80 to 90 atoms): 39 to 145 s each on 16 vCPUs (AMD EPYC).", "rev-vdW-DF2 single point on a slab in our DFT code, with a search for lower electronic states, 4 runs (80 to 90 atoms): 17 to 453 s each on 16 vCPUs (AMD EPYC, Intel Xeon).", "a search for a fragment's poses with the learned potential PET-MAD (90 atoms): 748 s on 16 vCPUs (Intel Xeon).", "r²SCAN+rVV10 single point on a slab in our DFT code, with a search for lower electronic states, 2 runs (80 to 90 atoms): 86 to 192 s each on 16 vCPUs (AMD EPYC, Intel Xeon).", "optB88-vdW single point on a slab in our DFT code, with a search for lower electronic states, 2 runs (80 to 90 atoms): 52 to 71 s each on 16 vCPUs (Intel Xeon).", "RPBE single point on a slab in our DFT code, with a search for lower electronic states, 2 runs (80 to 90 atoms): 28 to 34 s each on 16 vCPUs (AMD EPYC, Intel Xeon).", "rev-vdW-DF2 force constants of an adsorbate by finite differences in our DFT code, 2 runs (90 atoms): 293 to 829 s each on 16 vCPUs (AMD EPYC, Intel Xeon)."]}